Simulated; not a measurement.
{"formula": "Ti3Ru4Ge", "space_group": "Pmmm", "property": "orbital make-up of the electronic states", "method": {"name": "r²SCAN, with Löwdin's projections of the states", "program": "our DFT code", "known_error": "In our tests on 61 crystals, our DFT code and VASP agreed within 0.05 eV on a centre and 1 point on a share nine times in ten, but another choice of orbitals often changes a share by 10 to 60% of itself, and typically moves a centre by 0.1 eV, or by 0.3 for an early metal's d and 0.7 for a metal's p."}, "notes": ["Our DFT code projects the states on free atoms' orbitals, made orthogonal by Löwdin's method, and our own script averages over energy, so counts and shares are approximate.", "A shell's centre is the mean energy of the middle 80% of its filled states, over all its element's atoms, and its marks are the means around their 10% and 90% points. Its count includes its share of the bonds, so a formally empty shell has one too.", "Energies are from the Fermi level, and states are counted down to −12 eV, or −17 for Ti 3d, Ge 4s and Ge 4p. A shell may have gaps between its marks, so its centre is a mean and needn't be a level. Weight in a distant band can pull a mark far out, and the centre too.", "Densities of states are of both spins, and are converged to about 5%, except beside narrow peaks and in dips. Those at the Fermi level are averaged over about 0.1 eV, so beside a steep edge they take in its tail.", "The rest of the states lies in shells that aren't named, such as most elements' outer s, or in no orbital, as between the atoms. Most metals' empty p shells aren't projected on, so their neighbours' counts and shares take in part of that weight."], "values": {"filled_shells": {"Ti 3d": {"electrons_per_atom": 2.7, "centre_eV": -2.84, "lower_mark_eV": -4.7, "upper_mark_eV": -1.0}, "Ru 4d": {"electrons_per_atom": 7.4, "centre_eV": -3.02, "lower_mark_eV": -4.9, "upper_mark_eV": -1.4}, "Ge 4s": {"electrons_per_atom": 1.3, "centre_eV": -10.14, "lower_mark_eV": -11.4, "upper_mark_eV": -5.4}, "Ge 4p": {"electrons_per_atom": 2.8, "centre_eV": -4.64, "lower_mark_eV": -6.6, "upper_mark_eV": -1.6}}, "states_at_the_fermi_level_per_eV_per_atom": 0.14, "mean_states_per_eV_per_atom_in_ranges_from_the_fermi_level": {"−1.5 to 0 eV": 0.54, "−0.3 to 0 eV": 0.14, "0 to 0.3 eV": 0.14, "0 to 1.5 eV": 1.06}, "shares_at_the_fermi_level_percent": {"Ti 3d": 53, "Ru 4d": 24, "Ge 4p": 4, "Ge 4s": 1, "the rest": 18}, "states_at_the_fermi_level_per_eV_per_atom_of_its_element": {"Ti 3d": 0.2, "Ru 4d": 0.068, "Ge 4s": 0.009, "Ge 4p": 0.045}}, "structure": {"cell": {"a": 3.072, "b": 4.281, "c": 8.603}, "sites": [["Ti", "1a", 0, 0, 0], ["Ti", "2r", 0, 0.5, 0.2546], ["Ru", "1f", 0.5, 0.5, 0], ["Ru", "1h", 0.5, 0.5, 0.5], ["Ru", "2s", 0.5, 0, 0.2517], ["Ge", "1c", 0, 0, 0.5]], "relaxed_in": "r²SCAN", "starting_structure": "a calculated one from the Alexandria database"}, "ground_state": {"method": "r²SCAN", "program": "our DFT code", "energy_above_hull_meV_per_atom": 47, "magnetic_order": "none"}, "notes_on_the_results": {"notes": ["Within 1.5 eV of the Fermi level the density of states, per eV and atom and averaged over about 0.1 eV, is highest (2.08) at +1.05 eV. Within 1.5 eV of the Fermi level it is lowest (0.13) at −0.10 eV."]}, "run_times": {"this_property": ["Our DFT code, r²SCAN single point with density of states (8 atoms, 384 k-points, 2,520-point k-mesh for the density of states): 14 s on 16 vCPUs (AMD EPYC)."]}}